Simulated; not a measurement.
{"formula": "C6H6N2O3", "space_group": "P-1", "property": "Bader charges", "method": {"name": "r²SCAN+rVV10, with Bader's analysis of the density", "program": "our DFT code", "known_error": "In our tests on over 100 crystals, our DFT code's and VASP's mean charges of an element differed by 0.01 e in the median, and by about 0.3 e at most, in perchlorates, where our DFT code's match a calculation with all the electrons."}, "notes": ["Sites are numbered by element in the order of the structure's list, and are given only where an element's atoms differ by 0.05 e or more.", "A Bader charge is not an oxidation state: in a salt it's usually smaller, and in an alloy it also counts how the atoms share the space.", "Our own script averages the atoms' charges, and gives any maximum of the density on a bond between two like atoms of a non-metal or metalloid to those atoms.", "The remaining notes are on the crystal's structure and ground state.", "In a crystal of molecules, the gap in r²SCAN+rVV10 was typically 35 to 45% narrower than by G₀W₀ in our tests."], "structure": {"cell": {"a": 7.169, "b": 7.257, "c": 7.723, "alpha": 106.17, "beta": 103.65, "gamma": 115.61}, "sites": [["C", "2i", 0.0653, 0.1347, 0.3718], ["C", "2i", 0.2015, 0.4214, 0.6767], ["C", "2i", 0.3024, 0.9493, 0.1882], ["C", "2i", 0.3899, 0.3898, 0.6623], ["C", "2i", 0.4034, 0.4876, 0.1913], ["C", "2i", 0.42, 0.1393, 0.3893], ["H", "2i", 0.1408, 0.7592, 0.5356], ["H", "2i", 0.1609, 0.7981, 0.1778], ["H", "2i", 0.2302, 0.9938, 0.0775], ["H", "2i", 0.2646, 0.5076, 0.1985], ["H", "2i", 0.3771, 0.361, 0.058], ["H", "2i", 0.4255, 0.9129, 0.1555], ["O", "2i", 0.0659, 0.0179, 0.7912], ["O", "2i", 0.2037, 0.5547, 0.8141], ["O", "2i", 0.3757, 0.7607, 0.5113], ["N", "2i", 0.0182, 0.2649, 0.4981], ["N", "2i", 0.2968, 0.2115, 0.4717]], "relaxed_in": "r²SCAN+rVV10", "starting_structure": "a measured one from the Crystallography Open Database"}, "values": {"mean_charges_e": {"C": 0.87, "H": 0.18, "O": -1.22, "N": -1.32}, "charges_of_unlike_sites_e": {"C1": 1.95, "C2": 1.55, "C3": -0.03, "C4": 0.25, "C5": 0.05, "C6": 1.44, "H1": 0.55, "H2": 0.09, "H3": 0.11, "H4": 0.14, "H5": 0.13, "H6": 0.07}, "mean_basin_volumes_Å3": {"C": 7.6, "H": 5.6, "O": 17.9, "N": 12.5}}, "ground_state": {"method": "r²SCAN+rVV10", "program": "our DFT code", "energy_above_hull_meV_per_atom": 199, "magnetic_order": "none"}, "notes_on_the_results": {"notes": ["The remaining notes are on the crystal's structure and ground state.", "Its volume ends 5% smaller than in the measured structure from which it began. The calculation leaves out thermal and zero-point expansion."]}, "run_times": {"this_property": ["Our DFT code, r²SCAN+rVV10 single point with Bader charges (34 atoms, 150 k-points): 36 s on 16 vCPUs (Intel Xeon)."]}}